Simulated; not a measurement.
{"formula": "Sn3GeO8", "space_group": "Immm", "property": "point defect", "of": {"defect": "Dy on Sn's site", "site": ["Sn", "2a", 0, 0, 0]}, "method": {"name": "HSE06 supercell at one k-point, with the atoms relaxed from where r²SCAN left them after a search in PBEsol, and corrected for its size, with r²SCAN's changes of energy in a larger supercell of 252 atoms, with the 4f electrons of Dy held in the core, as many as Dy³⁺ has", "program": "VASP 6.6.1, with our DFT code for the band gap and the permittivities, and pydefect 0.10.1 for the correction", "known_error": "This sort of defect wasn't checked systematically, but donors' levels deeper than 0.1 eV were 0.3 eV from measured ones on average, and anion vacancies' 0.5 eV; any level at which the 4f shell of Dy gains or loses an electron is missing, and so is any charge that needs one; it binds localised holes less deeply than our study in r²SCAN, by up to 2 eV in the widest gaps; those tests had no larger supercell and no relaxation in the hybrid."}, "notes": ["The 4f electrons of Dy are held in the core, so any band edge, level or trapping that they would bring is left out.", "Only the nearest neighbours are listed, so longer bonds may be left out. An element's sites are numbered in the order in which the structure lists them.", "The remaining notes are on the crystal's structure and ground state.", "The gap of an oxide of Zn, Cd, In or tetravalent Sn in r²SCAN is often half the real one."], "caution": "Some of these results are doubtful; see the notes after them.", "values": {"host_band_gap_eV": 2.89, "stable_charges": [0, -1], "further_charges_may_be_stable": true, "transition_levels": [{"charges": "0/-1", "above_valence_band_eV": null, "below_conduction_band_eV": null}]}, "structure": {"cell": {"a": 6.239, "b": 6.609, "c": 6.627}, "sites": [["Sn", "2a", 0, 0, 0], ["Sn", "4f", 0.2494, 0.5, 0], ["Ge", "2b", 0, 0.5, 0.5], ["O", "4g", 0, 0.3028, 0], ["O", "4h", 0, 0.2028, 0.5], ["O", "8m", 0.2675, 0, 0.1874]], "relaxed_in": "r²SCAN", "starting_structure": "an ordered model of a disordered alloy, made by putting other elements into a structure from the Materials Project or the Crystallography Open Database and relaxing it with the learned potential PET-OMat"}, "ground_state": {"method": "r²SCAN", "program": "our DFT code", "energy_above_hull_meV_per_atom": 35, "magnetic_order": "none"}, "notes_on_the_results": {"notes": ["Charges from +1 to −1 were calculated, in a supercell of 96 atoms whose images lie 11.2 Å apart. There, at one mean-value k-point, away from Γ, VASP relaxed 24 defect structures with PBEsol, and then, with r²SCAN, the best at each charge that the defect held. A relaxation stops, often at its first step in the second functional, once it is predicted to gain under 4 meV more in the first or 8 meV in the second, and that gain is counted. One that runs out of steps may have up to 50 meV left. The size correction (after Kumagai and Oba) uses a static permittivity of 10.2 to 13.8 by axis. Each of two sites of Sn had its own search through the charges. The numbers here are for the site Sn1, on which the defect costs least in r²SCAN, to within 0.05 eV, at a charge of 0.", "VASP then relaxed the perfect cell and four of the defect's structures in HSE06, on the same lattice. The perfect cell's atoms moved by up to 0.01 Å, which gained 0.01 eV, and the defect's structures were given the same moves beforehand. The valence-band top is the perfect cell's highest level, moved by r²SCAN's step from its k-point to the true top. The gap of 2.89 eV is HSE06's by our DFT code on r²SCAN's structure, plus the 0.02 eV by which relaxing widened it at the cell's k-point. These values leave out spin–orbit coupling, which hardly changes the ground state's gap.", "With r²SCAN, VASP also relaxed the states that are stable or nearly so in a larger supercell, of 252 atoms whose images lie 14.6 Å apart, and corrected them likewise. That changed their energies by −0.04 eV at 0 and −0.05 eV at −1. HSE06 wasn't run in that cell, and its energies at those charges are given the same changes.", "As the Fermi level rises through the gap, the defect's charge goes from 0 to −1. (0/−1) isn't settled: at a charge of 0, the study in r²SCAN, with self-interaction taken out, traps its hole, and the hybrid binds it less than that study does, and by under 0.6 eV if at all, starting from a structure from that study. Whatever that state's energy, the charges +1 and −1 cross 0.23 eV above the valence-band top and 2.66 eV below the conduction-band bottom, so the acceptor level is at least that deep. It isn't known whether the defect can turn positive.", "Counting from the valence-band top, the study from r²SCAN's energies, in HSE06's gap of 2.87 eV on r²SCAN's structure, has (0/−1) at 0.93 eV. That study's energy at a charge of 0 isn't plain r²SCAN's, whose self-interaction tends to spread a carrier. The trapped hole's energy is taken from its orbital, as calculated in the same structure without that carrier.", "At a charge of −1, it has 6 O at 2.11 to 2.22 Å, where Sn had 6 O at 2.00 to 2.08 Å.", "At a charge of +1 it can rearrange, but the best such structure that was found misses being stable by 0.12 eV where it comes nearest: it has 6 O at 2.05 to 2.40 Å, where Sn had 6 O at 2.00 to 2.08 Å, and lies 0.5 Å off the site, and one O atom has moved 1.1 Å off its site.", "The defect's own relaxation in HSE06 gained 0.06 eV at +1 and 0.01 eV at −1. With self-interaction taken out, the study in r²SCAN traps a hole 0.93 eV from the valence-band top, at a charge of 0. Methods can differ by half an eV or more on such a carrier, even on one structure.", "The levels on the other site are only for information, and are from r²SCAN's energies in the first supercell, counted from HSE06's valence-band top. On Sn2 it costs 0.11 eV less in mid-gap, and has (+1/0) unsettled at 0.02 eV; (0/−1) at 0.72 eV.", "These further numbers aren't settled. A state at a charge of 0 isn't counted, since a carrier is bound less than in r²SCAN with its self-interaction taken out. If it is counted, then by HSE06's own states, at +1, 0 and −1, (0/−1) lies 0.58 eV above the valence-band top.", "No starting structure put a second hole into the first one's distortion, so a state with two may lie lower than any here, which would deepen its level or add one.", "HSE06 often makes so wide a gap too narrow, by a few tenths of an eV or, in the widest, by over 2 eV, so levels may lie further from one edge or both than is given, and one just inside the true gap may be missed."]}, "run_times": {"this_property": ["Our DFT code, r²SCAN single point (12 atoms, 4×4×4 k-mesh): 4 s on 4 vCPUs (AMD EPYC).", "Our DFT code, HSE06 single point (12 atoms, 4×4×4 k-mesh): 16 s on 16 vCPUs (AMD EPYC).", "Our DFT code, r²SCAN single point with band energies (12 atoms, 5×5×5 k-mesh, bands at 4 k-points): 7 s on 4 vCPUs (AMD EPYC).", "Our DFT code, r²SCAN DFPT Γ-point phonons, permittivity and Born charges with their ground state (12 atoms, 108 k-points, further k-points of its own for the field's response): 29 s on 16 vCPUs (AMD EPYC).", "pydefect, finite-size charge corrections, 39 runs: 2 to 4 s each on 4 vCPUs, summing to 90 s.", "Its runs, timed or not, include those on the perfect crystal, and the semilocal search for the defect's structures."]}}